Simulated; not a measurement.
{"formula": "CeCdAsO", "space_group": "P4/nmm", "property": "lattice thermal conductivity", "of": {"temperature_K": 600}, "method": {"name": "the phonons' Boltzmann equation with three-phonon, four-phonon and isotope scattering but none by spins, and wave-like tunnelling between branches, on forces from r²SCAN", "program": "The DFT code, phono3py 4.13 and FourPhonon 1.3, with our own scripts for the force constants", "known_error": "In our tests near 300 K, some in PBEsol, crystals that were too anharmonic for this method or had imaginary modes came out at 0.3 to 4 times the measured value."}, "notes": ["Wavevectors q are in the reciprocal axes of the conventional cell.", "The remaining notes are on the crystal's structure and ground state.", "r²SCAN leaves the 4f electron of trivalent Ce at the Fermi level, which can make an insulator a metal. A partly filled 4f shell has several states in r²SCAN, and a calculation can end in one that is up to 0.1 eV per atom above the lowest.", "Beside the open 4f shell of trivalent Ce, Eu or Yb, the gap in r²SCAN usually opens at the 4f levels, and was 4 to 8 times too narrow in our tests on five oxides.", "r²SCAN can choose the wrong magnetic order, or give one to a crystal that really has none."], "caution": "Some of these results are doubtful; see the notes after them.", "structure": {"origin_choice": 2, "cell": {"a": 4.194, "c": 9.238}, "sites": [["Ce", "2c", 0.25, 0.25, 0.3769], ["Cd", "2a", 0.75, 0.25, 0], ["As", "2c", 0.25, 0.25, 0.8061], ["O", "2b", 0.75, 0.25, 0.5]], "relaxed_in": "r²SCAN", "starting_structure": "a measured one from the Crystallography Open Database"}, "values": {"conductivity_W_per_m_K": null}, "ground_state": {"method": "r²SCAN", "program": "dft", "energy_above_hull_meV_per_atom": 0, "magnetic_order": "antiferromagnetic", "kind_of_order_is_decided_in_this_method": false}, "notes_on_the_results": {"notes": ["The conductivity isn't settled, since at 600 K the calculated widths of its phonons are on average 11.0% of their frequencies, and we trust this perturbation theory only up to 8%. The fitted force constants give no imaginary phonon.", "The solution itself came to 1.19 W/(m K), as a mean over directions. That and the figures below may be far off, and count as no values. In our tests, crystals that were too anharmonic mostly came out at 0.4 to 0.9 times their measured conductivities, but CuI at 4 times. The force constants were fitted to the forces in 48 randomly displaced supercells, with Born charges found by perturbation theory with PBEsol+U, on the crystal as relaxed in that, with a U of 4 eV on Ce.", "By direction, the solution came to 1.44 W/(m K) in the plane of a and b, and 0.70 along c.", "The forces are those of the antiferromagnetic state that was calculated, at 0 K. Its spins then have less symmetry than the crystal, so the fit averages the force constants over their domains, and misses the harmonic forces by 4.2%. Heat that the spins carry is left out, and so is their scattering of phonons. That scattering would lower the lattice's part, above all where the spins are disordered. In our test at 300 K, MnF₂, MnO and MnTe, and NiO and Fe₂O₃ with a U, came out at 0.7 to 1.4 times their measured conductivities, but Cr₂O₃ at 3.4 times.", "The heat capacity is 2.00 MJ/(m³ K). In displacements as large as classical thermal motion's, the cubic forces are 25% of the harmonic ones. The strongest bonds set that figure, which says little of a loosely held atom. Over all the modes, most of which carry little heat, the phonons' widths are on average 11.0% of their frequencies. Four-phonon collisions make 22% of the scattering of those that carry the heat.", "Half of the heat is carried by phonons below 44 cm⁻¹, and nine tenths below 281, in a spectrum that reaches 477. Half is carried by free paths of over 7.1 nm, in modes that hold 1.4% of the heat capacity. Half is carried by phonons that are faster than 2.1 km/s, and half by those that live longer than 3.4 ps. These medians follow whichever modes still carry the heat, so more scattering can raise them. Those figures are of the mean over directions. In the worst one, half of the heat is carried by modes that hold 0.09% of the heat capacity, and the carriers' velocities have a median component that way of 1.7 km/s, and their lifetimes a median of 12 ps. In the best, those are 1.5%, 1.7 km/s and 2.3 ps.", "By frequency, in steps of 50 cm⁻¹ from zero, the shares of the heat are 54, 24, 5, 3, 2, 5 and 4%, with 4% above 350. By branch, counted from the lowest at each wavevector, the first 6 carry 15, 18, 22, 8, 6 and 5%, and the other 18 together 27%.", "These are the 8 modes with the largest shares of the heat on this mesh of 1,183 wavevectors, each with its number of equivalent wavevectors, its frequency, speed and lifetime, and their joint share: branch 3 at q = (1/13, 0, 0), ×4, 27 cm⁻¹, 4.3 km/s, 19 ps, 6.2%; branch 3 at q = (0, 0, 1/7), ×2, 18 cm⁻¹, 3.5 km/s, 67 ps, 5.6%; branch 3 at q = (1/13, 0, 1/7), ×8, 31 cm⁻¹, 3.8 km/s, 8.4 ps, 3.4%; branch 2 at q = (1/13, 0, 1/7), ×8, 17 cm⁻¹, 2.1 km/s, 21 ps, 2.6%; branch 2 at q = (1/13, 0, 0), ×4, 15 cm⁻¹, 2.3 km/s, 23 ps, 2.1%; branch 3 at q = (1/13, 1/13, 0), ×4, 36 cm⁻¹, 3.8 km/s, 9.2 ps, 1.9%; branch 1 at q = (1/13, 0, 1/7), ×8, 17 cm⁻¹, 2.1 km/s, 14 ps, 1.7%; branch 2 at q = (1/13, 1/13, 0), ×4, 23 cm⁻¹, 2.4 km/s, 17 ps, 1.4%. The modes nearest Γ also stand for the longer waves that the mesh misses, so their shares, and those of the lowest frequencies, depend on the mesh. The four-phonon rates are sampled at random, so the lifetime and share of a mode that is scattered mostly that way can be far off.", "It would be 26% higher without four-phonon scattering, the same with one isotope of each element, and 2% lower by relaxation times, which treat every collision as resisting the flow. Tunnelling between modes gives 18% of it, or 0.22 W/(m K), which is left out of the shares of the heat above. Our own correction for the longest sound waves, which phono3py's mesh samples poorly, gives 10% of the conductivity. In grains of 100 nm, whose walls scatter every phonon, it is 1.03 W/(m K), or 87% as much. That includes 0.22 W/(m K) of tunnelling, which was calculated again with the walls' scattering added to the modes' widths. Of the heat in those grains, tunnelling aside, half is carried below 54 cm⁻¹ and nine tenths below 297, and the lowest three branches carry 47%. With tunnelling, the conductivity within such a grain is 1.29 W/(m K) along a, 1.29 along b and 0.50 along c. Tunnelling isn't calculated again for the mean values without four-phonon scattering and with one isotope of each element, but is held at 0.22 W/(m K).", "By the fitted force constants, the lowest optical mode at Γ is 40 cm⁻¹, moving the atoms mostly perpendicular to c, with 54% of its kinetic energy on Ce, 34% on Cd and 11% on As; and the lowest mode of the waves that double the cell, at Z, is 26 cm⁻¹, moving the atoms mostly perpendicular to c, with 91% of its kinetic energy on Ce. Under 40 cm⁻¹ the fit can be off by tens of cm⁻¹, and can hide a weak instability. A mode can be low because its atoms are heavy, so these shares needn't show which atom is held most loosely.", "At 600 K its phonons are strongly damped. Heat then also shifts their frequencies, which is left out, and can change the value by a third or more.", "Its harmonic spectrum, by frozen waves, isn't settled, since shifts of the atoms by about 0.003 Å changed the energy or the moments by more than harmonic forces allow. So its stability isn't known, and the same may have spoilt the numbers here.", "The remaining notes are on the crystal's structure and ground state.", "The magnetic order is undecided, since the states that were compared may fill their orbitals differently.", "In its magnetic order, a distortion strains the crystal by up to 0.2% and shifts atoms by up to 0.03 Å, which is averaged out in the structure that is given."]}, "run_times": {"this_property": ["Drawing of randomly displaced supercells: 1 s on 4 vCPUs (Intel Xeon).", "r²SCAN single point, 52 runs (spin-polarised): from 2.5 min (48 atoms, 2×2×2 k-mesh) to 31 min (64 atoms, 24 k-points) on 16 vCPUs, summing to 9.5 h.", "PBEsol+U single point, 4 runs (16 atoms, spin-polarised): from 29 s (16 k-points, light settings) to 68 s (36 k-points) on 4 vCPUs (AMD EPYC), summing to 3.1 min.", "PBEsol+U single point, 2 runs (16 atoms, spin-polarised): 2.0 min (36 k-points) and 3.0 min (126 k-points) on 16 vCPUs (AMD EPYC).", "PBEsol+U search for the lowest filling of the orbitals, 2 runs (16 atoms, 8 k-points, spin-polarised, light settings): 2.5 to 3.1 min each on 4 vCPUs (AMD EPYC).", "PBEsol+U relaxation (16 atoms, 72 k-points, spin-polarised, 9 steps): 3.8 min on 16 vCPUs (AMD EPYC).", "PBEsol+U single point with band energies, 2 runs (16 atoms, 126 k-points, spin-polarised): 23 s (bands at 5 k-points) and 53 s (bands at 92 k-points) on 16 vCPUs (AMD EPYC).", "PBEsol+U DFPT permittivity and Born charges with their ground state (16 atoms, 72 k-points, 144-point k-mesh for the field's response in a reduced basis, spin-polarised): 20 min on 16 vCPUs (AMD EPYC).", "PBEsol+U DFPT permittivity and Born charges with their ground state (16 atoms, 300 k-points, spin-polarised): 43 min on 32 vCPUs (Intel Xeon).", "phono3py and FourPhonon, phonon Boltzmann transport with three-phonon scattering and randomly sampled four-phonon processes, after a fit of force constants to given forces (8 atoms, 1,183 three-phonon q-points): 2.2 min on 16 vCPUs (Intel Xeon).", "Together these used 184 vCPU-hours."]}}